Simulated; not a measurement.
{"formula": "Pd3In2Sb2", "space_group": "P2_1/c", "property": "Bader charges", "method": {"name": "r²SCAN, with Bader's analysis of the density", "program": "our DFT code", "known_error": "In our tests on over 100 crystals, our DFT code's and VASP's mean charges of an element differed by 0.01 e in the median, and by about 0.3 e at most, in perchlorates, where our DFT code's match a calculation with all the electrons."}, "notes": ["A Bader charge is not an oxidation state: in a salt it's usually smaller, and in an alloy it also counts how the atoms share the space.", "Our own script averages the atoms' charges, and gives any maximum of the density on a bond between two like atoms of a non-metal or metalloid to those atoms.", "Electrons between the atoms, as in an electride, count as an atom's unless the density has a maximum there.", "The values leave out spin–orbit coupling."], "caution": "The crystal's structure or ground state is in some doubt; see the notes after the results.", "structure": {"cell": {"a": 6.852, "b": 7.146, "c": 6.83, "beta": 113.23}, "sites": [["Pd", "2a", 0, 0, 0], ["Pd", "4e", 0.2729, 0.0003, 0.7759], ["In", "4e", 0.1385, 0.6647, 0.8874], ["Sb", "4e", 0.3704, 0.169, 0.1628]], "relaxed_in": "r²SCAN", "starting_structure": "a calculated one from the Alexandria database"}, "values": {"mean_charges_e": {"Pd": -0.61, "In": 0.65, "Sb": 0.26}, "mean_basin_volumes_Å3": {"Pd": 20.1, "In": 20.6, "Sb": 26.0}}, "ground_state": {"method": "r²SCAN", "program": "our DFT code", "energy_above_hull_meV_per_atom": 78, "magnetic_order": "none"}, "notes_on_the_results": {"notes": ["The remaining notes are on the crystal's structure and ground state.", "The crystal's relaxation moved far from the starting structure."]}, "run_times": {"this_property": ["Our DFT code, r²SCAN single point with Bader charges (14 atoms, 300 k-points): 25 s on 16 vCPUs (Intel Xeon)."]}}